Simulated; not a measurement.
{"formula": "BaAg4Ge", "space_group": "Cmcm", "property": "Bader charges", "method": {"name": "r²SCAN, with Bader's analysis of the density", "program": "our DFT code", "known_error": "In our tests on over 100 crystals, our DFT code's and VASP's mean charges of an element differed by 0.01 e in the median, and by about 0.3 e at most, in perchlorates, where our DFT code's match a calculation with all the electrons."}, "notes": ["Sites are numbered by element in the order of the structure's list, and are given only where an element's atoms differ by 0.05 e or more.", "A Bader charge is not an oxidation state: in a salt it's usually smaller, and in an alloy it also counts how the atoms share the space.", "Our own script averages the atoms' charges, and gives any maximum of the density on a bond between two like atoms of a non-metal or metalloid to those atoms.", "Electrons between the atoms, as in an electride, count as an atom's unless the density has a maximum there."], "structure": {"cell": {"a": 4.744, "b": 21, "c": 5.746}, "sites": [["Ba", "4c", 0, 0.4002, 0.25], ["Ag", "4a", 0, 0, 0], ["Ag", "4c", 0, 0.6718, 0.25], ["Ag", "8f", 0, 0.2124, 0.5022], ["Ge", "4c", 0, 0.1028, 0.25]], "relaxed_in": "r²SCAN", "starting_structure": "a calculated one from the Alexandria database"}, "values": {"mean_charges_e": {"Ba": 1.33, "Ag": -0.23, "Ge": -0.41}, "charges_of_unlike_sites_e": {"Ag1": -0.41, "Ag2": -0.21, "Ag3": -0.15}, "mean_basin_volumes_Å3": {"Ba": 27.9, "Ag": 22.7, "Ge": 24.3}}, "ground_state": {"method": "r²SCAN", "program": "our DFT code", "energy_above_hull_meV_per_atom": 116, "magnetic_order": "none"}, "run_times": {"this_property": ["Our DFT code, r²SCAN single point with Bader charges (12 atoms, 336 k-points): 22 s on 16 vCPUs (Intel Xeon)."]}}